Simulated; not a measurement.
{"formula": "AuSnGeTe3", "space_group": "P2_1/m", "property": "band gap", "method": {"name": "HSE06, without phonons or spin–orbit coupling, but for the values that name the coupling", "program": "dft", "known_error": "In our tests HSE06 closed several narrow gaps, of up to 0.3 eV, and an optical one of 0.75 eV. A zero can also be false where the real crystal has a lower symmetry."}, "notes": ["The calculation keeps the crystal's symmetry, so it could miss a gap that needs orbitals or charges to order, or atoms to pair."], "values": {"band_gap_eV": 0.0, "band_gap_with_spin_orbit_eV": 0.0}, "structure": {"cell": {"a": 8.373, "b": 4.318, "c": 9.304, "beta": 99.28}, "sites": [["Au", "2e", 0.1023, 0.25, 0.0076], ["Sn", "2e", 0.1554, 0.25, 0.6915], ["Ge", "2e", 0.6486, 0.25, 0.6419], ["Te", "2e", 0.1181, 0.25, 0.3658], ["Te", "2e", 0.5833, 0.25, 0.319], ["Te", "2e", 0.709, 0.25, 0.9556]], "relaxed_in": "r²SCAN+rVV10", "starting_structure": "a calculated one from the Alexandria database"}, "ground_state": {"method": "r²SCAN+rVV10", "program": "dft", "energy_above_hull_meV_per_atom": 58, "band_gap_eV": 0.0, "band_gap_with_spin_orbit_eV": 0.0, "magnetic_order": "none"}, "notes_on_the_results": {"notes": ["When HSE06 is made self-consistent with spin–orbit coupling, there is still no gap."]}, "run_times": {"this_property": ["HSE06 single point with band energies (12 atoms, 48 k-points, bands at 12 k-points): 37 s on 16 vCPUs (AMD EPYC).", "r²SCAN+SOC single point with band energies (12 atoms, 80 k-points, with a search for the band edges over many further k-points): 53 s on 16 vCPUs (AMD EPYC).", "HSE06+SOC single point with band energies (12 atoms, 48 k-points, bands at 4 k-points): 11 min on 16 vCPUs (Intel Xeon).", "r²SCAN single point (12 atoms, 36 k-points): 16 s on 4 vCPUs (Intel Xeon).", "r²SCAN single point (12 atoms, 252 k-points): 10 s on 16 vCPUs (AMD EPYC).", "r²SCAN single point with band energies (12 atoms, 144 k-points, bands at 210 k-points): 17 s on 16 vCPUs (AMD EPYC).", "Together these used 3.5 vCPU-hours."]}}